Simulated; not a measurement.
{"formula": "Zn2SnO4", "space_group": "P4_122", "property": "Raman spectrum", "method": {"name": "harmonic modes at Γ, from force constants, Born charges and Raman tensors by perturbation theory in r²SCAN, with Placzek's formula for a powder's areas at 532 nm and 300 K, off resonance", "program": "The DFT code, with our own scripts for the modes, their symmetries and their areas", "known_error": "In our tests on 40 insulators, half of 110 measured Raman lines were met within 1.4%, and nine in ten within 7%; the line of largest area was the one that is measured strongest in 8 of 10 crystals (whose spectra we took from memory), and no efficiency was set against a measured one."}, "notes": ["Strongest means of largest area. Widths aren't calculated, and a narrow line may stand taller.", "Polar modes are given at their transverse frequencies, with only the Raman area that is scattered near those. Their longitudinal and oblique waves scatter at other frequencies, and are left out of the lines, the total and the shares.", "Stability away from Γ wasn't calculated.", "The values leave out spin–orbit coupling.", "The remaining notes are on the crystal's structure and ground state.", "The gap of an oxide of Zn, Cd, In or tetravalent Sn in r²SCAN is often half the real one."], "caution": "Some of these results are doubtful; see the notes after them.", "values": {"lines_allowed_by_symmetry": 50, "strongest_line_cm-1": 658, "strongest_line_percent_of_area": 58, "strongest_line_efficiency_1e-9_per_cm_per_sr": 170, "total_efficiency_1e-9_per_cm_per_sr": 290, "lines": [{"frequency_cm-1": 88, "symmetry": "B1", "area_percent_of_strongest": "<1", "kinetic_energy_and_motion": "Sn 56%, Zn 36%"}, {"frequency_cm-1": 106, "symmetry": "A1", "area_percent_of_strongest": 5, "kinetic_energy_and_motion": "Zn 72%, Sn 19%"}, {"frequency_cm-1": 170, "symmetry": "A1", "area_percent_of_strongest": 3, "kinetic_energy_and_motion": "Zn 64%, Sn 33%"}, {"frequency_cm-1": 233, "symmetry": "A1", "area_percent_of_strongest": 6, "kinetic_energy_and_motion": "Zn 57%, Sn 36%"}, {"frequency_cm-1": 292, "symmetry": "A1", "area_percent_of_strongest": 3, "kinetic_energy_and_motion": "O 98%; stretches Zn–O"}, {"frequency_cm-1": 372, "symmetry": "A1", "area_percent_of_strongest": 10, "kinetic_energy_and_motion": "O 92%; stretches Zn–O"}, {"frequency_cm-1": 389, "symmetry": "E", "area_percent_of_strongest": "<1", "kinetic_energy_and_motion": "O 89%; stretches Zn–O"}, {"frequency_cm-1": 510, "symmetry": "A1", "area_percent_of_strongest": 32, "kinetic_energy_and_motion": "O 97%; stretches Zn–O"}, {"frequency_cm-1": 578, "symmetry": "A1", "area_percent_of_strongest": 2, "kinetic_energy_and_motion": "O 95%; stretches Sn–O"}, {"frequency_cm-1": 658, "symmetry": "A1", "area_percent_of_strongest": 100, "kinetic_energy_and_motion": "O 99%; stretches Zn–O and Sn–O"}], "other_lines_cm-1": [96, 100, 109, 133, 144, 149, 153, 166, 166, 169, 191, 213, 227, 233, 263, 275, 284, 302], "optical_modes_by_where_symmetry_allows_them": {"Raman": "9A1 + 10B1 + 11B2", "infrared": "11A2", "Raman and infrared": "20E"}, "mean_electronic_permittivity": 4.09}, "measured": ["Measured on Zn2SnO4 (Fd-3m): electronic permittivity 4.06 (film, optical reflectance).", "Measured on Zn2SnO4 (Fd-3m): electronic permittivity 4.13 (film, optical reflectance)."], "structure": {"cell": {"a": 6.133, "c": 8.616}, "sites": [["Zn", "4a", 0, 0.2248, 0], ["Zn", "4c", 0.2539, 0.2539, 0.375], ["Sn", "4b", 0.5, 0.2339, 0], ["O", "8d", 0.0103, 0.2553, 0.756], ["O", "8d", 0.2574, 0.4775, 0.9901]], "relaxed_in": "r²SCAN", "starting_structure": "a calculated one from the Alexandria database"}, "ground_state": {"method": "r²SCAN", "program": "dft", "energy_above_hull_meV_per_atom": 8, "magnetic_order": "none"}, "notes_on_the_results": {"notes": ["Of the 50 lines, 10 are described in full, and 22 of the highest aren't listed at all. What is described has about 93% of the area, and takes in every line that has 3% of the strongest one's area or more.", "With a least direct gap of only 2.02 eV in r²SCAN, the Raman strengths are rough, and in our test a gap of 1.2 eV gave ZnO the wrong strongest line. They grow fast as a gap narrows, so any error in the gap shows in them, and a laser of 2.33 eV that is near the real gap, or above it, gives other strengths, by resonance."]}, "run_times": {"this_property": ["r²SCAN DFPT Γ-point phonons, permittivity and Born charges with their ground state (28 atoms, 54 k-points, 96-point k-mesh for the field's response in a reduced basis): 28 min on 16 vCPUs (AMD EPYC).", "r²SCAN DFPT Raman tensors and χ⁽²⁾ with their ground state (28 atoms, 48 k-points, 384-point k-mesh for the field's response in a reduced basis): 58 min on 16 vCPUs (Intel Xeon).", "Together these used 23 vCPU-hours."]}}